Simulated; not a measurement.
{"formula": "TlNi2SbO6", "space_group": "R3", "property": "band gap", "method": {"name": "HSE06, without phonons or spin–orbit coupling, but for the values that name the coupling", "program": "dft", "known_error": "In our tests on 44 magnetic insulators of 3d metals, HSE06 missed the measured gap, mostly an edge of absorption, by 0.7 eV on average, and was usually too wide."}, "notes": ["The least direct gap is taken within one spin.", "HSE06's band edges were sought on its k-mesh, at points where the ground state's bands lie at or near their edges, and where its own levels pointed to a narrower gap. So a place that symmetry doesn't fix is usually taken from those bands, and is only rough.", "That is with the moments along c, and is only an estimate, since a magnet's band edges may be other states in the two methods.", "Coordinates of k are in the reciprocal axes of the conventional cell.", "The remaining notes are on the crystal's structure and ground state.", "r²SCAN+U can choose the wrong magnetic order, or give one to a crystal that really has none."], "values": {"band_gap_eV": 1.93, "gap_type": "indirect", "valence_top_at": "near k = (0, 0, 1.14)", "conduction_bottom_at": "Γ", "least_direct_gap_eV": 2.01, "least_direct_gap_at": "Γ", "band_gap_with_spin_orbit_eV": 1.92, "sizes_of_the_largest_moments_within_atomic_spheres_μB": {"Ni": 1.71}}, "structure": {"cell": {"a": 5.292, "c": 14.149}, "sites": [["Tl", "3a", 0, 0, 0], ["Ni", "3a", 0, 0, 0.2122], ["Ni", "3a", 0, 0, 0.7218], ["Sb", "3a", 0, 0, 0.5172], ["O", "9b", 0.0067, 0.323, 0.1222], ["O", "9b", 0.0665, 0.7008, 0.2812]], "relaxed_in": "r²SCAN+U (U = 2.4 eV on Ni)", "starting_structure": "a calculated one from the Alexandria database"}, "ground_state": {"method": "r²SCAN+U", "program": "dft", "energy_above_hull_meV_per_atom": 10, "band_gap_eV": 1.06, "band_gap_with_spin_orbit_eV": 1.05, "magnetic_order": "ferrimagnetic"}, "notes_on_the_results": {"notes": ["Both edges belong to the spin of the positive moments.", "The gap with spin–orbit coupling is HSE06's, less the 0.01 eV that the coupling takes from the gap in r²SCAN+U on this structure.", "The remaining notes are on the crystal's structure and ground state.", "Its opposed Ni moments are equal, as in an antiferromagnet, and it counts as ferrimagnetic only because no symmetry relates their sites."]}, "run_times": {"this_property": ["HSE06 single point with band energies (10 atoms, 4×4×4 k-mesh, bands at 2 k-points, spin-polarised): 42 s on 16 vCPUs (AMD EPYC)."]}}